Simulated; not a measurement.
{"formula": "BaPdAl3", "space_group": "I4mm", "property": "optical response and colour of a metal", "method": {"name": "r²SCAN", "program": "dft", "known_error": "In our tests on 21 metals, its reflectance near 633 nm missed the measured one by 4 percentage points in the median, but by 19 to 28 in copper, TiN and AuAl₂, and in an earlier test by 38 in VN."}, "notes": ["The spectrum is that of independent particles, without local fields or spin–orbit coupling. The free electrons' damping isn't calculated, but taken as 0.1 eV. The transitions between bands are smeared by 0.1 eV, and their lifetimes, which would smooth peaks and dips, are left out.", "A reflectance is a flat surface's at normal incidence, and the colour is that of its mirror reflection in daylight. They and ε are means over polarisations. The film is free-standing and has that mean ε, and the sunlight is AM1.5G. The sphere is far smaller than the wavelength, and a value for a range is a mean over photon energy. The dip is the lowest clear local minimum from 390 to 750 nm, and its place is only rough.", "The lowest plasmon is taken as the first energy at which ε₁ rises through zero with an ε₂ under 2, or under 5 if that zero is sharp. The strongest peak of energy loss can lie far higher. Over 8 eV ε₁ often grazes zero, so the plasmon can be many eV wide, and another zero could have counted. Its energy hasn't been tested against measurement."], "values": {"unscreened_plasma_energy_of_free_electrons_eV": 4.85, "least_unscreened_plasma_energy_over_polarisations_eV": 4.36, "polarisation_of_plasmon_and_onset": "across c", "lowest_plasmon_eV": 11.73, "interband_onset_eV": null, "reflectance_percent": {"450 nm": 51, "550 nm": 56, "633 nm": 66, "650 nm": 67}, "permittivity_at_633_nm": {"ε1": -12, "ε2": 15}, "dip_in_reflectance": {"wavelength_nm": 400, "reflectance_percent": 46}, "interband_ε2": {"0.5 eV": 25, "0.75 eV": 33, "1 eV": 54, "1.25 eV": 33, "1.5 eV": 26, "2 eV": 14, "3 eV": 9.1, "5 eV": 6.4}, "plasmonic_quality_−ε1/ε2_at_633_nm": 0.78, "colour_CIELAB": {"L*": 81, "a*": 4, "b*": 7, "C*": 8}, "sunlight_absorbed_by_an_opaque_piece_percent": 36, "daylight_through_a_10_nm_film_percent": 33, "width_of_hyperbolic_range_eV": 0.0, "absorption_of_a_small_sphere_in_water_um2_per_um3": {"400 to 700 nm": 22, "700 to 1350 nm": 4.4}, "mean_interband_ε2_from_800_to_2500_nm": 36}, "structure": {"cell": {"a": 4.456, "c": 11.301}, "sites": [["Ba", "2a", 0, 0, 0], ["Pd", "2a", 0, 0, 0.3677], ["Al", "2a", 0, 0, 0.6091], ["Al", "4b", 0, 0.5, 0.2524]], "relaxed_in": "r²SCAN", "starting_structure": "a calculated one from the Alexandria database"}, "ground_state": {"method": "r²SCAN", "program": "dft", "energy_above_hull_meV_per_atom": 76, "magnetic_order": "none"}, "notes_on_the_results": {"notes": ["The free electrons' plasma energy is 4.85 eV (5.1 across c and 4.4 along c). The plasmon is given for light polarised across c, where the crystal conducts best. That polarisation's ε₁ first rises through zero at 0.75 eV, but with an ε₂ of 36 that is too damped to count as a plasmon. The lowest zero that is sharp, or has little loss, is the plasmon at 11.73 eV.", "Up to 8 eV, the mean ε₂ of the transitions between bands has a local peak of 55 at 1.0 eV. For light polarised across c, the ε₂ of the transitions between bands is already over 1 at 0.3 eV, the lowest energy that is looked at, so no onset is given. A clear window, in which it stays under 1 just above the plasmon, is looked for only where the plasmon lies under 5 eV.", "At 633 nm, by axis, ε is −15 + 18i across c and −5.6 + 8.7i along c. Depending on the polarisation, it reflects 71% across c and 57% along c, a contrast of 13 points by the unrounded values.", "The absorption of a small sphere of it in water has no strong, clear peak between 0.5 and 5 eV, but rises to 92 μm² per μm³ by 5 eV. The sphere's plasmon needs ε₁ near −3.5 and a small ε₂.", "From 2.26 eV to 3.49 eV, ε₁ is negative for one polarisation and positive for another, and that is the widest of several such stretches. But to count as hyperbolic it has to be larger in size than ε₂ in both, and no such range is 0.05 eV wide. Within that stretch it comes nearest at 3.16 eV, where ε is −3.0 + 9.2i across c and 1.7 + 10i along c."]}, "run_times": {"this_property": ["r²SCAN single point with independent-particle optics (5 atoms, 512 k-points, 63 bands, k·p interpolation between the k-points): 60 s on 4 vCPUs (AMD EPYC)."]}}